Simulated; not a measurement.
{"formula": "NaBi2FeO6", "space_group": "R3", "property": "magnetic ground state among collinear orders", "method": {"name": "r²SCAN+U (U = 2.5 eV on Fe)", "program": "dft", "known_error": "On oxides and halides with a U in our tests, it told rightly whether a magnet has a net moment or is an antiferromagnet in 158 of 184, missed measured ordered moments by 0.3 μB on average, and gave an order to 10 of 11 that really have none. Its competing phases and elements may have used any of our builds. Put on one zero, their energies agreed within 0.13 meV per atom in nine of ten, but about one magnetic run in fifty ended in another state."}, "notes": ["The moments are spins alone, and a site's is that within a sphere whose radius is about 0.4 of its atom's shortest bond.", "A label such as O1 counts that element's sites, in the structure's order.", "The values with spin–orbit coupling rest on a further run, with no atom moved and the spins started along c. All the others leave it out.", "In our tests on oxides, the gap in r²SCAN with a U missed measured ones by 0.5 eV on average, and was about as often too wide as too narrow."], "caution": "Some of these results are doubtful; see the notes after them.", "values": {"magnetic_order": "antiferromagnetic", "kind_of_order_is_decided_in_this_method": true, "net_moment_μB_per_formula_unit": 0.0, "site_moments_μB": {"Fe": [3.97, -3.97], "O1": [0.1, -0.1], "O2": [0.09, -0.09]}, "with_spin_orbit": {"sizes_of_spin_moments_μB": {"Fe": 3.96}}, "without_it_on_the_same_k_points": {"sizes_of_spin_moments_μB": {"Fe": 3.97}}, "list_of_orders": [{"order": "the ground state's order (spins opposed in 2/3 of the Fe–Fe pairs at 5.51 Å and 1/3 at 6.03 Å)", "energy_meV_per_magnetic_atom": -2.7}, {"order": "spins opposed in 2/3 of the Fe–Fe pairs at 5.51 Å and 2/3 at 6.03 Å", "energy_meV_per_magnetic_atom": -2.6}, {"order": "spins opposed in none of the Fe–Fe pairs at 5.51 Å and all at 6.03 Å", "energy_meV_per_magnetic_atom": -0.7}, {"order": "parallel spins", "energy_meV_per_magnetic_atom": 0}]}, "structure": {"cell": {"a": 5.513, "c": 15.375}, "sites": [["Na", "3a", 0, 0, 0], ["Bi", "3a", 0, 0, 0.2116], ["Bi", "3a", 0, 0, 0.7246], ["Fe", "3a", 0, 0, 0.5183], ["O", "9b", 0.0085, 0.3866, 0.7901], ["O", "9b", 0.0633, 0.7002, 0.2749]], "relaxed_in": "r²SCAN+U (U = 2.5 eV on Fe)", "starting_structure": "a calculated one from the Alexandria database"}, "ground_state": {"method": "r²SCAN+U", "program": "dft", "energy_above_hull_meV_per_atom": 27}, "notes_on_the_results": {"notes": ["By their coarse meshes of k-points, the list's energies can be several meV off.", "Spins are opposed in 2/3 of the Fe–Fe pairs at 5.51 Å and in 1/3 at 6.03 Å. The spins form alternating (101) layers, 4.6 Å apart.", "This is the lowest state found from five collinear starts. The list's distances and energies, per Fe, are from rougher runs with fewer k-points, on the structure relaxed from parallel spins. With the full k-points, and relaxed only where that promised a gain, this state lies 2.7 meV per Fe below parallel spins. Relaxing this order promised next to no gain, so its structure is the one to which the parallel start relaxed. The list leaves out the state without moments, which lies at +2552."]}}